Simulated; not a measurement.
{"formula": "SrPaBr6", "space_group": "C2/c", "property": "magnetic ordering temperature, exchange couplings and magnons", "method": {"name": "r²SCAN+rVV10 fit to collinear orders' energies, with a classical Monte Carlo", "program": "The DFT code and UppASD 6.0.2", "known_error": "Our tests had too few crystals with such spins to give its error."}, "notes": ["These values belong to the calculated collinear order, which may well not be the real one, and another order would have others.", "The couplings are from the energies of collinear orders, with the relaxed crystal held. 15 runs were made, in cells of up to 32 atoms. The k-meshes have 9 to 18 points.", "The Curie–Weiss temperature is much rougher than an ordering temperature, and can have the wrong sign where couplings compete.", "With the same couplings, quantum spins S would have mean-field and Curie–Weiss temperatures (S + 1)/S times as large as these classical ones.", "The remaining notes are on the crystal's structure and ground state.", "Few compounds of Pa have been made, so a missing competing phase is likelier than usual.", "A partly filled 5f shell has several states in r²SCAN, and a calculation can end in one that is up to 0.1 eV per atom above the lowest, with another gap and another ranking of the magnetic orders.", "r²SCAN puts the filled 5f levels of protactinium too high and the empty ones too low, so the real gap may be much wider than r²SCAN's, as it was by 1.5 to 2 eV in our tests of three dioxides.", "With spin–orbit coupling a gap in r²SCAN+rVV10 is usually too narrow, so it needn't be nearer the real one than the gap without.", "r²SCAN+rVV10 can choose the wrong magnetic order, or give one to a crystal that really has none."], "caution": "Some of these results are doubtful; see the notes after them.", "structure": {"cell": {"a": 7.559, "b": 12.886, "c": 12.813, "beta": 101.65}, "sites": [["Sr", "4e", 0, 0.082, 0.25], ["Pa", "4e", 0, 0.417, 0.25], ["Br", "8f", 0.1068, 0.262, 0.1217], ["Br", "8f", 0.1138, 0.4265, 0.6265], ["Br", "8f", 0.1503, 0.0824, 0.6212]], "relaxed_in": "r²SCAN+rVV10", "starting_structure": "a guess, made by putting other elements into another crystal's structure, and relaxing or resizing it with learned potentials"}, "values": {"curie_temperature_K": null}, "ground_state": {"method": "r²SCAN+rVV10", "program": "dft", "energy_above_hull_meV_per_atom": 29, "magnetic_order": "ferromagnetic", "kind_of_order_is_decided_in_this_method": false}, "notes_on_the_results": {"notes": ["Because of the f moments of Pa, none of the figures below is given as a value.", "They are fitted to E = −Σ J e·e over pairs of unit vectors, so a positive J favours parallel spins. There are 6 couplings, out to 9.1 Å, which take in those of longer bonds. The fit misses the energies by 0.00 meV per spin, where those energies span 0.14 meV per spin. The spins are Pa 1.0 μB, by the orders' net moments. Spin–orbit coupling is left out, and the functional describes the f moments of Pa badly, so what follows may be far from the truth.", "The chief couplings in meV, each with the first atom's number of such neighbours: Pa–Pa +0.04 (2 at 6.75 Å), +0.02 (4 at 7.47 Å), +0.01 (2 at 7.56 Å), −0.02 (2 at 8.00 Å), −0.01 (2 at 9.12 Å), 0.00 (2 at 9.14 Å).", "All of one atom's couplings add up to: Pa +0.12 meV.", "Cooled in UppASD, the model ends in a spiral with a period of about 71 Å, under 0.01 meV per spin below this order. That gain is 2.9% of the cooled state's energy. In that state the Pa–Pa pairs at 6.75 Å that are parallel in this order have a mean cosine of +0.77, and the Pa–Pa pairs at 8.00 Å that are parallel in this order have a mean cosine of +0.30.", "In a classical Monte Carlo (UppASD) the cooled state orders at 0.24 K, against 0.49 K in mean field. That state isn't the collinear order that was calculated. The Curie–Weiss temperature is +0.48 K for these classical spins.", "The remaining notes are on the crystal's structure and ground state.", "The ground state's moments on protactinium are the spins alone, without the orbital moments that spin–orbit coupling brings. The real moments on protactinium, and their order, may be quite different, or they may vanish.", "The magnetic order is undecided, since the lowest states are too close to rank with confidence."]}, "run_times": {"this_property": ["r²SCAN+rVV10 single point, 15 runs (spin-polarised): from 5 s (16 atoms, 18 k-points) to 36 s (32 atoms, 9 k-points) on 16 vCPUs, summing to 3.8 min.", "UppASD, classical Heisenberg Monte Carlo temperature scan with the model's ground state (2 spins and 14 couplings per cell, supercells of some thousands of spins): 48 s on 16 vCPUs (AMD EPYC).", "Together these used 74 vCPU-minutes."]}}